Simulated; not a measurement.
{"formula": "PdPaI6", "space_group": "C2/m", "property": "magnetic ground state among collinear orders", "method": {"name": "r²SCAN+rVV10", "program": "dft", "known_error": "On insulators without a U in our tests, it told rightly whether a magnet has a net moment or is an antiferromagnet in 124 of 135, missed measured ordered moments by 0.4 μB on average, and gave an order to 9 of 22 that really have none. Its competing phases and elements may have used any of our builds. Put on one zero, their energies agreed within 0.13 meV per atom in nine of ten, but about one magnetic run in fifty ended in another state."}, "notes": ["The moments are spins alone, and a site's is that within a sphere whose radius is about 0.4 of its atom's shortest bond.", "A label such as I2 counts that element's sites, in the structure's order.", "The values with spin–orbit coupling rest on a further run, with no atom moved and the spins started along c. All the others leave it out.", "Few compounds of Pa have been made, so a missing competing phase is likelier than usual.", "Without a U, the gap in r²SCAN+rVV10 of a compound with moments on an open d shell can be several times too narrow."], "caution": "Some of these results are doubtful; see the notes after them.", "structure": {"cell": {"a": 7.4, "b": 12.458, "c": 7.88, "beta": 121.78}, "sites": [["Pd", "2a", 0, 0, 0], ["Pa", "2c", 0, 0, 0.5], ["I", "4i", 0.4626, 0, 0.7323], ["I", "8j", 0.0045, 0.1669, 0.2351]], "relaxed_in": "r²SCAN+rVV10", "starting_structure": "a calculated one from the Alexandria database"}, "values": {"magnetic_order": "antiferromagnetic", "kind_of_order_is_decided_in_this_method": true, "net_moment_μB_per_formula_unit": 0.0, "site_moments_μB": {"Pd": [0.38, -0.38], "I2": [0.04, -0.04]}, "with_spin_orbit": {"sizes_of_spin_moments_μB": {"Pd": 0.39}}, "without_it_on_the_same_k_points": {"sizes_of_spin_moments_μB": {"Pd": 0.38}}, "list_of_orders": [{"order": "the ground state's order (spins opposed in none of the Pd–Pd pairs at 7.23 Å and all at 7.47 Å)", "energy_meV_per_magnetic_atom": -25}, {"order": "spins opposed in half of the Pd–Pd pairs at 7.23 Å and none at 7.47 Å", "energy_meV_per_magnetic_atom": -25}, {"order": "spins opposed in all of the Pd–Pd pairs at 7.23 Å and all at 7.47 Å", "energy_meV_per_magnetic_atom": -24}, {"order": "parallel spins (0.1 μB on Pd)", "energy_meV_per_magnetic_atom": 0}]}, "ground_state": {"method": "r²SCAN+rVV10", "program": "dft", "energy_above_hull_meV_per_atom": 37}, "notes_on_the_results": {"notes": ["By their coarse meshes of k-points, the list's energies can be several meV off.", "The crystal's relaxation moved far from the starting structure.", "Spins are parallel out to 7.40 Å, and opposed in all of the Pd–Pd pairs at 7.45 Å and in all at 7.88 Å. The spins form alternating (001) layers, 6.7 Å apart.", "This is the lowest state found from 13 collinear starts. The list's distances and energies, per Pd, are from rougher runs with fewer k-points, on the structure relaxed from parallel spins. With the two compared states relaxed and with the full k-points, this state lies 34 meV per Pd below parallel spins. The list leaves out further states, from +6.4 up. In the list, the state at 0 is a metal.", "The ground state's band edges weren't searched for again with spin–orbit coupling, so its gap with that may be too wide."]}}